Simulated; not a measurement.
{"step": "CCC* → C2* + C*", "face": "Ir(111)", "about": "Part of a survey of atoms and small clusters of C, B, Si and P, some with N or O, which a precursor or co-reactant might leave in the thermal atomic layer deposition of Ir on itself. The slab was cut from the crystal at rev-vdW-DF2's lattice (a = 3.859 Å), and is 11.1 Å thick, with its lowest 67% of atoms held. In rev-vdW-DF2's tests of this slab with Cl, CO and an adatom, a finer k-mesh than the energies' moved an energy of adsorption by up to 0.02 eV (1.0%), a wider cell (where the site was the same) by 0.05 eV (2.3%), and more held layers by 0.06 eV (2.9%), where the percentages are of those energies' mean size.", "method": "Plane-wave PAW DFT in our DFT code. rev-vdW-DF2 made the structures and vibrations, from starts that learned potentials proposed, and r²SCAN+rVV10, optB88-vdW and RPBE are single points on those structures. optB88-vdW is close kin to rev-vdW-DF2, so their agreement shows little, and RPBE has no dispersion, so it binds large fragments too weakly. A star marks what is adsorbed. Each fragment is alone in its cell on a clean face, where a film that grows is crowded and rough. Energies are electronic, with no zero-point energy unless they say so. The slab is Ir96, with its lowest 64 atoms held, in a cell of 1.03 nm² by 27.5 Å, with a dipole correction. Its k-mesh is 2×2 shifted for structures and 3×3 shifted for energies, which are extrapolated from a Gaussian smearing of 0.2 eV. Each energy had a search for lower electronic states. rev-vdW-DF2's also tested for a magnet, and the other methods have spin only where it found one. Wavenumbers are with the slab held still, so by the reduced mass the stretch of a bond to one of its atoms is too low, by up to about half where that atom is much the lighter. Reactants and products are each at their lowest found, and apart, from runs that aren't among those timed here. Atoms count as bonded within 1.22 times the sum of their covalent radii plus 0.1 Å, and hollows of different stacking aren't told apart.", "search": "The learned potential PET-MAD began 18 scans and 40 guesses with the bonds half made, and refined the lowest, which it also tried at 24 other places. Another learned potential climbed from 32 copies of the lowest tops. DFT tried 3 of the lowest paths, and a lower one may exist. Moves between sites and conformers are taken to be faster than the step. One calculator jumped between all these structures, which is the likely cause of any warning on its trajectory's energy.", "known_errors": ["Against 15 barriers of small molecules on Ru, Rh, Ir and NiAl, derived from measurements (three are those of functionals that match molecular beams, one of them RPBE), the mean absolute error was 0.41 eV (46% of the mean size) in rev-vdW-DF2, 0.50 (55%) in r²SCAN+rVV10, 0.35 (39%) in optB88-vdW and 0.16 (18%) in RPBE. On average rev-vdW-DF2 put the 7 from the gas 0.56 eV (77%) too low, the 5 splittings on the surface 0.29 eV (31%) too low and the 3 recombinations 0.28 eV (22%) too high. In rev-vdW-DF2, 29 differences between them of over 0.2 eV (0.87 on average) were 58% off, and 86% had the right sign. So rev-vdW-DF2 missed our pass mark (0.2 eV and 25%, with differences under 50% off and 85% right in sign). RPBE met it. Trends between faces are barely tested. No measured case had a halogen, a precursor or a large ligand, or was on Mo or a silicide.", "No measured case had B, Si, P, a bare cluster or a C–C scission, and the error in an energy of formation grows with each atom.", "A random 162 steps were searched again on PET-MAD alone, about three times as hard and from another seed. In rev-vdW-DF2 its top was over 0.1 eV lower (about 14% of a typical barrier) in 24, and that much higher in 11. Only 10 of the lower ones were converged saddles that lead to the products, and those were at most 0.5 eV lower.", "As a test of the program alone, VASP made r²SCAN+rVV10 single points on the same structures for 1099 steps of smaller fragments without spin. Its barriers differed from our DFT code's by a mean 0.004 eV (0.6% of their mean size), and by at most 0.03."], "outcome": "The top is a saddle that was converged on DFT's forces, with a negative curvature along its mode. DFT relaxations from its two sides gave the structures before and after it. Those could stop at 0.05 eV/Å, so either may be a shelf and no true minimum.", "top_above_the_reactants_eV": {"rev-vdW-DF2": 1.05, "r²SCAN+rVV10": 1.03, "optB88-vdW": 1.04, "RPBE": 1.01, "range": "0.04 eV, 4% of their mean size (0.02 eV without RPBE)"}, "reaction_energy_eV": {"rev-vdW-DF2": -0.43, "r²SCAN+rVV10": -0.59, "optB88-vdW": -0.38, "RPBE": -0.4, "range": "0.21 eV, 47% of their mean size (0.21 eV without RPBE)", "signs": "agree"}, "rates": {"about": "By transition-state theory, at kT/h over the highest in free energy of the top and the two sides, with no tunnelling, diffusion or count of equivalent paths. Where two fragments meet, a constant is per site, and is to be multiplied by both coverages. The adsorbate's atoms vibrate harmonically on a rigid slab, with imaginary modes and those under 50 cm⁻¹ raised to that, which understates the entropy of what is loosely bound.", "°C": [200, 300, 400], "forward": {"rev-vdW-DF2_zero_point_change_to_the_top_eV": -0.05, "rev-vdW-DF2_prefactor_over_the_top_at_300_°C_per_s": "9.4e+12", "log10_rate_constant_per_s": {"rev-vdW-DF2": [2.3, 4.2, 5.5], "r²SCAN+rVV10": [2.5, 4.4, 5.7], "optB88-vdW": [2.4, 4.3, 5.6], "RPBE": [2.7, 4.5, 5.8], "range": [0.4, 0.3, 0.3], "range_without_RPBE": [0.2, 0.2, 0.2]}}, "backward": {"rev-vdW-DF2_zero_point_change_to_the_top_eV": -0.04, "rev-vdW-DF2_prefactor_over_the_top_at_300_°C_per_s": "1.4e+13", "log10_rate_constant_per_s": {"rev-vdW-DF2": [-2.3, 0.5, 2.4], "r²SCAN+rVV10": [-3.8, -0.8, 1.3], "optB88-vdW": [-1.7, 1.0, 2.8], "RPBE": [-1.6, 1.0, 2.9], "range": [2.2, 1.8, 1.6], "range_without_RPBE": [2.1, 1.8, 1.5]}}}, "in_rev-vdW-DF2": {"apart": {"CCC*": "C to 3 Ir (×2); C to 1 Ir", "C*": "C to 3 Ir", "C2*": "C to 3 Ir (×2)"}, "along_the_path": {"before": {"eV_against_the_top_on_the_structures_mesh": -1.02, "parting_C2–C3_Å": 1.39, "bonded": "C to 3 Ir (×2); C to 1 Ir"}, "top": {"eV_against_the_top_on_the_structures_mesh": 0.0, "parting_C2–C3_Å": 2.12, "bonded": "C to 3 Ir (×2); C to 2 Ir"}, "after": {"eV_against_the_top_on_the_structures_mesh": -0.43, "parting_C2–C3_Å": 3.27, "bonded": "C to 3 Ir (×2); C to 1 Ir"}}, "at_the_top": {"bonds_to_the_slab_Å": {"C1–Ir(s)": [1.92, 2.16, 2.21], "C2–Ir(s)": [2.17, 2.4], "C3–Ir(s)": [1.94, 1.97, 2.0]}, "own_bonds_Å": {"C1–C2": 1.36}, "bader_charge_e": -0.92, "bader_charges_e": {"C1": -0.44, "C2": -0.09, "C3": -0.39}, "work_function_eV": {"clean": 5.75, "with_it": 5.89}, "d_band_centre_of_the_bonded_atoms_when_clean_eV": -2.13, "largest_move_of_a_slab_atom_Å": 0.19, "wavenumbers_cm-1": "257i 254 275 321 402 498 525 575 1334", "structure_Å": "C1 0.00 0.00 1.41; C2 0.15 -1.26 1.90; C3 -1.22 -2.69 1.14; Ir(s) -1.39 -0.99 0.08; Ir(s) 1.45 -1.12 0.17; Ir(s) 0.03 1.40 0.09; Ir(s) -2.72 -3.44 0.11; Ir(s) 0.12 -3.53 0.03"}}, "run_times": ["a search for a fragment's poses with the learned potential PET-MAD (99 atoms): 510 s on 16 vCPUs (AMD EPYC).", "a search for a step's saddles with the learned potential PET-MAD (99 atoms): 1,366 s on 16 vCPUs (Intel Xeon).", "rev-vdW-DF2 search for a saddle and its ends in our DFT code, with the learned potential PET-MAD choosing the steps (99 atoms): 1,722 s on 16 vCPUs (Intel Xeon).", "rev-vdW-DF2 relaxation of a slab in our DFT code (96 atoms): 58 s on 16 vCPUs (AMD EPYC).", "rev-vdW-DF2 single point on a slab in our DFT code, with a search for lower electronic states, 3 runs (96 to 99 atoms): 30 to 901 s each on 16 vCPUs (AMD EPYC, Intel Xeon).", "r²SCAN+rVV10 single point on a slab in our DFT code, with a search for lower electronic states, 2 runs (96 to 99 atoms): 206 to 363 s each on 16 vCPUs (AMD EPYC, Intel Xeon).", "optB88-vdW single point on a slab in our DFT code, with a search for lower electronic states, 2 runs (96 to 99 atoms): 52 to 87 s each on 16 vCPUs (AMD EPYC).", "RPBE single point on a slab in our DFT code, with a search for lower electronic states, 2 runs (96 to 99 atoms): 39 to 142 s each on 16 vCPUs (AMD EPYC, Intel Xeon).", "searches for saddles and their ends with a learned potential, and not DFT (99 atoms): 5 s on one shared H100.", "rev-vdW-DF2 force constants of an adsorbate by finite differences in our DFT code (99 atoms): 593 s on 16 vCPUs (AMD EPYC)."]}